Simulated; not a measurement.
{"formula": "Mg8Zn", "space_group": "I4/mmm", "property": "relaxed structure and formation energy", "method": {"name": "r²SCAN", "program": "dft", "known_error": "On alloys and other crystals with few anions or none in our tests, it missed measured formation enthalpies by 0.05 eV per atom and volumes by 1.5% on average. Its competing phases and elements may have used any of our builds. Put on one zero, their energies agreed within 0.13 meV per atom in nine of ten, but about one magnetic run in fifty ended in another state."}, "notes": ["A learned potential took the relaxation's first steps, and DFT finished it. No distortion of lower symmetry was looked for, except any that an order of spins or orbitals brings, so the crystal may be unstable against one.", "The hull is built from a list of measured and predicted phases of these elements, in the same method. Most of those were relaxed by a learned potential and then loosely by DFT, which in a few left the potential's cell as it was.", "The states at the Fermi level are averaged over about 0.1 eV.", "A label such as Mg1 counts that element's sites, in the structure's order.", "The formation energy is relative to hcp Mg and hcp Zn.", "Our list of phases has no other structure of this formula, so none was compared."], "values": {"formation_energy_eV_per_atom": 0.014, "energy_above_hull_meV_per_atom": 42, "cohesive_energy_eV_per_atom": 1.67, "band_gap_eV": 0.0, "states_at_fermi_level_per_eV_per_atom": 0.4, "unenhanced_sommerfeld_coefficient_mJ_per_K2_per_mol_of_atoms": 0.95, "density_g_per_cm3": 2.24, "volume_Å3_per_atom": 21.37, "magnetic_order": "none", "dimensions_of_bonding": 3, "is_polar": false, "nearest_neighbours_Å": {"Mg–Mg": 3.02, "Mg–Zn": 3.06}, "neighbours": {"Mg1": "10 Mg at 3.02 to 3.21 Å and 2 Zn at 3.07 Å [cuboctahedron]", "Mg2": "1 Zn at 3.06 Å and 11 Mg at 3.09 to 3.23 Å [cuboctahedron]", "Zn": "12 Mg (4 at 3.06 and 8 at 3.07 Å) [cuboctahedron]"}, "lowest_mixture_of_other_formulas": [{"formula": "Mg", "share_of_atoms": 0.833}, {"formula": "MgZn2", "space_group": "P6_3/mmc", "share_of_atoms": 0.167, "formation_energy_eV_per_atom": -0.165, "structure_is_from": "the Materials Project"}], "energy_above_that_mixture_meV_per_atom": 42}, "structure": {"cell": {"a": 9.344, "c": 4.404}, "sites": [["Mg", "8h", 0.3385, 0.3385, 0], ["Mg", "8i", 0.3273, 0, 0], ["Zn", "2a", 0, 0, 0]], "relaxed_in": "r²SCAN", "before_relaxation": {"source": "a calculated one from the Alexandria database", "space_group": "I4/mmm", "cell": {"a": 9.54, "c": 4.319}, "sites": [["Mg", "8h", 0.3381, 0.3381, 0], ["Mg", "8i", 0.3298, 0, 0], ["Zn", "2a", 0, 0, 0]]}}, "notes_on_the_results": {"notes": ["The relaxed crystal is itself among the listed phases, one from Alexandria.", "No moments survive from a start with parallel spins."]}, "run_times": {"relaxation_and_ground_state": ["The learned potential PET-MAD, first guess at the structure, which DFT may not use (9 atoms): 15 s on 4 vCPUs (AMD EPYC).", "r²SCAN single point, 4 runs (9 atoms): from 7 s (160 k-points, light settings) to 16 s (648 k-points) on 4 vCPUs (AMD EPYC), summing to 50 s.", "r²SCAN relaxation (9 atoms, 192 k-points, 5 steps): 14 s on 4 vCPUs (AMD EPYC).", "r²SCAN single point with band energies (9 atoms, 320 k-points, bands at 129 k-points): 8 s on 16 vCPUs (AMD EPYC).", "Together these used 7.4 vCPU-minutes."]}}